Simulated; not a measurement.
{"formula": "Y3Fe8Co", "space_group": "R-3m", "property": "plasma frequency and Fermi velocity", "method": {"name": "r²SCAN", "program": "The DFT code and BoltzTraP2 26.3.1", "known_error": "In our tests on 28 metals, its plasma frequencies missed the measured ones by 13% in the median and were mostly too high, most of all in the magnets Fe and FeSn, at 1.7 and 2.6 times the measured."}, "notes": ["BoltzTraP2 interpolated the bands from 826 irreducible k-points. The sums over the Fermi surface are at 300 K, without spin–orbit coupling. The plasma frequency is Drude's, unscreened. All electrons are taken to have one mean free path λ, which isn't calculated. Correlations that make electrons heavier are left out.", "These are the figures of the magnetic order that is given, and can change much with that order.", "The remaining notes are on the crystal's structure and ground state.", "r²SCAN puts the magnetic metals Cr, Fe and Co too low in energy beside many of their compounds, so one that has been made can seem unstable, most of all where that element is among its competing phases.", "r²SCAN can give a metal moments that are too large, or that the real one lacks, and can choose the wrong order."], "structure": {"cell": {"a": 5.179, "c": 24.217}, "sites": [["Y", "3a", 0, 0, 0], ["Y", "6c", 0, 0, 0.1422], ["Fe", "6c", 0, 0, 0.3327], ["Fe", "18h", 0.1657, 0.8343, 0.4144], ["Co", "3b", 0, 0, 0.5]], "relaxed_in": "r²SCAN", "starting_structure": "a calculated one from the Open Quantum Materials Database"}, "values": {"plasma_frequency_eV": 2.96, "rms_fermi_velocity_1e5_m_per_s": 3.43, "resistivity_times_mean_free_path_1e-16_ohm_m2": 22.5, "lowest_plasma_frequency_eV": 2.23, "highest_plasma_frequency_eV": 3.27, "resistivity_times_mean_free_path_along_best_axis_1e-16_ohm_m2": 19.0, "resistivity_times_mean_free_path_along_worst_axis_1e-16_ohm_m2": 35.9, "spin_polarisation_of_current_percent": 37}, "ground_state": {"method": "r²SCAN", "program": "dft", "energy_above_hull_meV_per_atom": 21, "magnetic_order": "ferromagnetic"}, "notes_on_the_results": {"notes": ["The plasma frequency is 3.27 eV in the ab plane and 2.23 along c, with a root mean square of 2.96.", "The resistivity times λ is 19.0 × 10⁻¹⁶ Ω m² in the ab plane and 35.9 along c, with a harmonic mean of 22.5.", "The mean plasma frequency is 2.46 eV for the majority spin and 1.66 eV for the minority spin, which add in squares. In these sums the two spins have 0.12 and 0.33 states per eV and atom, with root-mean-square velocities of 5.56 and 2.23 × 10⁵ m/s. With one relaxation time, the current's spin polarisation is 37%, in favour of the majority spin."]}, "run_times": {"this_property": ["r²SCAN single point with band energies, 9 runs (12 atoms, 500 k-points, spin-polarised): from 20 s (bands at 58 k-points) to 42 s (bands at 320 k-points) on 16 vCPUs (AMD EPYC), summing to 4.7 min.", "BoltzTraP2, band interpolation and Boltzmann transport, 4 runs (12 atoms, 15 bands): from 7 s (58 irreducible k-points) to 11 s (826 irreducible k-points) on 4 vCPUs (Intel Xeon), summing to 36 s.", "Together these used 78 vCPU-minutes."]}}